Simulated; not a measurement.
{"formula": "La2Ir3CuSi4", "space_group": "P-4m2", "property": "orbital make-up of the electronic states", "method": {"name": "r²SCAN, with Löwdin's projections of the states", "program": "our DFT code", "known_error": "In our tests on 61 crystals, our DFT code and VASP agreed within 0.05 eV on a centre and 1 point on a share nine times in ten, but another choice of orbitals often changes a share by 10 to 60% of itself, and typically moves a centre by 0.1 eV, or by 0.3 for an early metal's d and 0.7 for a metal's p."}, "notes": ["Our DFT code projects the states on free atoms' orbitals, made orthogonal by Löwdin's method, and our own script averages over energy, so counts and shares are approximate.", "A shell's centre is the mean energy of the middle 80% of its filled states, over all its element's atoms, and its marks are the means around their 10% and 90% points. Its count includes its share of the bonds, so a formally empty shell has one too.", "Energies are from the Fermi level, and states are counted down to −12 eV, or −17 for La 5d and Si 3p. A shell may have gaps between its marks, so its centre is a mean and needn't be a level. Weight in a distant band can pull a mark far out, and the centre too.", "Densities of states are of both spins, and are converged to about 5%, except beside narrow peaks and in dips. Those at the Fermi level are averaged over about 0.1 eV, so beside a steep edge they take in its tail.", "The rest of the states lies in shells that aren't named, such as most elements' outer s, or in no orbital, as between the atoms. Most metals' empty p shells aren't projected on, so their neighbours' counts and shares take in part of that weight.", "The d shell of La is wide enough to take in part of the neighbours' states, so its weight in the filled states and at the Fermi level can be too high.", "The f shell of La is empty in the free atom, so its count is mixed in from other states, and its weight in the filled states and at the Fermi level depends much on the projection.", "These states are calculated without spin–orbit coupling, which would split Ir 5d."], "values": {"filled_shells": {"La 5d": {"electrons_per_atom": 2.3, "centre_eV": -2.92, "lower_mark_eV": -8.1, "upper_mark_eV": -0.3}, "La 4f": {"electrons_per_atom": 0.2, "centre_eV": -2.09, "lower_mark_eV": -5.5, "upper_mark_eV": -0.2}, "Ir 5d": {"electrons_per_atom": 8.1, "centre_eV": -3.14, "lower_mark_eV": -5.5, "upper_mark_eV": -1.2}, "Cu 3d": {"electrons_per_atom": 9.7, "centre_eV": -3.54, "lower_mark_eV": -4.6, "upper_mark_eV": -2.5}, "Si 3p": {"electrons_per_atom": 2.8, "centre_eV": -3.73, "lower_mark_eV": -7.2, "upper_mark_eV": -0.6}}, "states_at_the_fermi_level_per_eV_per_atom": 0.52, "mean_states_per_eV_per_atom_in_ranges_from_the_fermi_level": {"−1.5 to 0 eV": 0.58, "−0.3 to 0 eV": 0.65, "0 to 0.3 eV": 0.48, "0 to 1.5 eV": 0.4}, "shares_at_the_fermi_level_percent": {"Si 3p": 30, "Ir 5d": 28, "La 5d": 25, "La 4f": 3, "Cu 3d": 2, "the rest": 11}, "states_at_the_fermi_level_per_eV_per_atom_of_its_element": {"La 5d": 0.66, "La 4f": 0.083, "Ir 5d": 0.5, "Cu 3d": 0.12, "Si 3p": 0.4}}, "structure": {"cell": {"a": 4.227, "c": 9.867}, "sites": [["La", "2g", 0, 0.5, 0.2534], ["Ir", "1a", 0, 0, 0], ["Ir", "2g", 0, 0.5, 0.6247], ["Cu", "1b", 0.5, 0.5, 0], ["Si", "1c", 0.5, 0.5, 0.5], ["Si", "1d", 0, 0, 0.5], ["Si", "2g", 0, 0.5, 0.8714]], "relaxed_in": "r²SCAN", "starting_structure": "a calculated one from the Alexandria database"}, "ground_state": {"method": "r²SCAN", "program": "our DFT code", "energy_above_hull_meV_per_atom": 65, "magnetic_order": "none"}, "notes_on_the_results": {"notes": ["Within 1.5 eV of the Fermi level the density of states, per eV and atom and averaged over about 0.1 eV, is highest (0.74) at −0.60 eV. Within 1.5 eV of the Fermi level it is lowest (0.24) at +1.45 eV."]}, "run_times": {"this_property": ["Our DFT code, r²SCAN single point with density of states (10 atoms, 324 k-points, 1,792-point k-mesh for the density of states): 33 s on 16 vCPUs (AMD EPYC)."]}}